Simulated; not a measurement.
{"formula": "GdPdIn", "space_group": "P-62m", "property": "orbital make-up of the electronic states", "method": {"name": "r²SCAN, with Löwdin's projections of the states", "program": "our DFT code", "known_error": "In our tests on 61 crystals, our DFT code and VASP agreed within 0.05 eV on a centre and 1 point on a share nine times in ten, but another choice of orbitals often changes a share by 10 to 60% of itself, and typically moves a centre by 0.1 eV, or by 0.3 for an early metal's d and 0.7 for a metal's p."}, "notes": ["Our DFT code projects the states on free atoms' orbitals, made orthogonal by Löwdin's method, and our own script averages over energy, so counts and shares are approximate.", "A shell's centre is the mean energy of the middle 80% of its filled states, over all its element's atoms, and its marks are the means around their 10% and 90% points. Its count includes its share of the bonds, so a formally empty shell has one too.", "r²SCAN puts Gd's filled 4f states about 3 eV too high, and its empty ones too low.", "Energies are from the Fermi level, and states are counted down to −12 eV, or −17 for Gd 5d, In 5s and In 5p. A shell may have gaps between its marks, so its centre is a mean and needn't be a level. Weight in a distant band can pull a mark far out, and the centre too.", "Densities of states are of both spins, and are converged to about 5%, except beside narrow peaks and in dips. Those at the Fermi level are averaged over about 0.1 eV, so beside a steep edge they take in its tail.", "The rest of the states lies in shells that aren't named, such as most elements' outer s, or in no orbital, as between the atoms. Most metals' empty p shells aren't projected on, so their neighbours' counts and shares take in part of that weight.", "The d shell of Gd is wide enough to take in part of the neighbours' states, so its weight in the filled states and at the Fermi level can be too high.", "These states are calculated without spin–orbit coupling, which would split Gd 4f and In 5p.", "The remaining notes are on the crystal's structure and ground state.", "r²SCAN can choose the wrong magnetic order in a metal."], "values": {"filled_shells": {"Gd 5d": {"electrons_per_atom": 2.0, "centre_eV": -2.32, "lower_mark_eV": -5.5, "upper_mark_eV": -0.3}, "Gd 4f": {"electrons_per_atom": 7.0, "centre_eV": -5.53, "lower_mark_eV": -5.6, "upper_mark_eV": -5.5}, "Pd 4d": {"electrons_per_atom": 9.3, "centre_eV": -3.34, "lower_mark_eV": -4.1, "upper_mark_eV": -2.4}, "In 5s": {"electrons_per_atom": 1.1, "centre_eV": -5.77, "lower_mark_eV": -7.6, "upper_mark_eV": -1.8}, "In 5p": {"electrons_per_atom": 2.2, "centre_eV": -2.33, "lower_mark_eV": -5.2, "upper_mark_eV": -0.3}}, "states_at_the_fermi_level_per_eV_per_atom": 0.54, "mean_states_per_eV_per_atom_in_ranges_from_the_fermi_level": {"−1.5 to 0 eV": 0.52, "−0.3 to 0 eV": 0.58, "0 to 0.3 eV": 0.62, "0 to 1.5 eV": 0.67}, "shares_at_the_fermi_level_percent": {"Gd 5d": 41, "In 5p": 36, "Pd 4d": 9, "Gd 4f": 3, "In 5s": 2, "the rest": 9}, "states_at_the_fermi_level_per_eV_per_atom_of_its_element": {"Gd 5d": 0.66, "Gd 4f": 0.052, "Pd 4d": 0.15, "In 5s": 0.027, "In 5p": 0.57}}, "structure": {"cell": {"a": 7.685, "c": 3.906}, "sites": [["Gd", "3f", 0.4095, 0, 0], ["Pd", "1a", 0, 0, 0], ["Pd", "2d", "1/3", "2/3", 0.5], ["In", "3g", 0.7441, 0, 0.5]], "relaxed_in": "r²SCAN", "starting_structure": "a calculated one from the Materials Project"}, "ground_state": {"method": "r²SCAN", "program": "our DFT code", "energy_above_hull_meV_per_atom": 0, "magnetic_order": "ferromagnetic"}, "notes_on_the_results": {"notes": ["Within 1.5 eV of the Fermi level the density of states, per eV and atom and averaged over about 0.1 eV, is highest (4.87) at the upper end of that range. Within 1.5 eV of the Fermi level it is lowest (0.37) at −1.35 eV."]}, "run_times": {"this_property": ["Our DFT code, r²SCAN single point with density of states, 2 runs (9 atoms, 1,700-point k-mesh for the density of states, spin-polarised): 90 s (324 k-points) and 2.7 min (896 k-points) on 16 vCPUs (AMD EPYC)."]}}